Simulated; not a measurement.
{"formula": "Tl2CuHgI6", "space_group": "C2/m", "property": "refractive index and optical absorption", "method": {"name": "r²SCAN+rVV10 by independent particles, moved to HSE06's gap, without excitons, local fields, phonons or spin–orbit coupling", "program": "dft", "known_error": "We have no test on magnets, and in our tests on 54 other crystals with direct gaps over 1.2 eV, it missed the refractive index measured below the gap by 3% on average."}, "notes": ["The onsets share the error of HSE06's gap. In our tests on 44 magnetic insulators of 3d metals, HSE06 missed the measured gap, mostly an edge of absorption, by 0.7 eV on average, and was usually too wide.", "The remaining notes are on the crystal's structure and ground state.", "r²SCAN binds monovalent Cu in halides too weakly against divalent Cu and the metal, by 0.3 to 0.5 eV for each Cu atom in our tests against measurement. So it makes the real CuCl, CuBr and CuI unstable, and halides with less Cu too stable.", "Without a U, the gap in r²SCAN+rVV10 of a compound with moments on an open d shell can be several times too narrow.", "r²SCAN+rVV10 can choose the wrong magnetic order, or give one to a crystal that really has none."], "caution": "The crystal's structure or ground state is in some doubt; see the notes after the results.", "values": {"refractive_index_at_long_wavelengths": 2.63, "electronic_permittivity": 6.9, "refractive_index_at_589_nm": 2.23, "refractive_index_at_589_nm_by_polarisation": {"at 32° from b": 1.96, "at 33° from c": 2.15, "nearly perpendicular to the bc plane": 2.68}, "birefringence_at_long_wavelengths": 0.451, "birefringence_at_589_nm": 0.713, "abbe_number": null, "onset_of_direct_absorption_at_1_per_μm_eV": 1.23, "onset_above_band_gap_eV": 0.14, "onset_of_direct_absorption_at_10_per_μm_eV": 1.27, "direct_absorption_at_589_nm_per_μm": 16, "efficiency_of_an_ideal_solar_cell_0.5_μm_thick_by_direct_absorption_percent": 24.7}, "structure": {"cell": {"a": 12.594, "b": 7.729, "c": 8.847, "beta": 118.84}, "sites": [["Tl", "4i", 0.2928, 0, 0.8021], ["Cu", "2a", 0, 0, 0], ["Hg", "2d", 0, 0.5, 0.5], ["I", "4i", 0.2607, 0, 0.3701], ["I", "8j", 0.0564, 0.2385, 0.8384]], "relaxed_in": "r²SCAN+rVV10", "starting_structure": "a calculated one from the Alexandria database"}, "ground_state": {"method": "r²SCAN+rVV10", "program": "dft", "energy_above_hull_meV_per_atom": 57, "magnetic_order": "antiferromagnetic"}, "notes_on_the_results": {"notes": ["Every transition is moved up by 0.68 eV, which makes the least direct gap 1.23 eV, as in HSE06. The band gap in HSE06 is 1.10 eV, and without phonons nothing is absorbed between the two.", "The transition across r²SCAN+rVV10's least direct gap is forbidden or nearly so: its Kane energy 2|p|²/m is under 0.01 eV. The first transition at that point whose mean Kane energy is 1 eV or more lies 2.18 eV higher. But absorption is strong just above that gap, so the transition across the least direct gap doesn't describe the edge.", "The polarisations' onsets lie close together: their spread, from where one reaches 1 per μm to where all do, is 0.02 eV.", "Up to 8 eV, the mean ε₂, smoothed by 0.1 eV, has peaks of 5.4 at 1.3 eV, 3.9 at 2.0 eV, 4.8 at 3.8 eV and 11 at 5.9 eV.", "Light of 589 nm lies above the direct gap, so the index there is the real part of a complex one, which we haven't tested and which can change fast with the wavelength. The mean index doesn't rise from 656 nm to 486, where it is 2.85 and 2.36, so it has no Abbe number.", "Sunlight (AM1.5G) offers 44.3 mA/cm² above the band gap of 1.10 eV, of which a film 500 nm thick on a mirror, with no reflection at its front, absorbs 33.6 by direct transitions. With only the radiative loss of a perfect absorber with that gap, a film's efficiency would be 24.7%. That is as uncertain as the absorption near the edge.", "The shift exceeds the gap that it corrects, so the strength of the absorption near the edge is uncertain. Where that absorption is strong, the index is uncertain too, even at long wavelengths. In a magnet one shift for all transitions is crude, and those within an ion's own shell, which colour many such crystals, are missing. Its magnetic order, with its orbitals, has less symmetry than the given structure, and so adds to any difference between polarisations. Domains, or warmth, would average that part out. If p, d or f levels of Tl, Hg and I form a band edge, spin–orbit coupling mixes them, which can brighten a weak or forbidden transition, though not one that parity forbids.", "The remaining notes are on the crystal's structure and ground state.", "The ground state's band edges weren't searched for again with spin–orbit coupling, so its gap with that may be too wide."]}, "run_times": {"this_property": ["HSE06 single point with band energies (20 atoms, 12 k-points, bands at 7 k-points, spin-polarised): 2.4 min on 32 vCPUs (Intel Xeon).", "r²SCAN+rVV10 single point with independent-particle optics (20 atoms, 144 k-points, 72-point k-mesh for the optics, 294 bands, k·p interpolation between the k-points, spin-polarised): 6.1 min on 16 vCPUs (Intel Xeon).", "r²SCAN+rVV10 single point with independent-particle optics (20 atoms, 144 k-points, 1 k-point for the optics, 35 empty bands, spin-polarised): 4.3 min on 16 vCPUs (Intel Xeon).", "Together these used 4.0 vCPU-hours."]}}